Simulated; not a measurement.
{"formula": "ScZrN2", "space_group": "P4/mmm", "property": "dilute substitutional solute", "of": {"solute": "O", "on_the_site_of": "N"}, "method": {"name": "r²SCAN supercell, relaxed in a fixed cell and corrected for its strain", "program": "dft", "known_error": "In pure non-magnetic metals, plain r²SCAN missed 22 measured heats of solution by 0.13 eV on average and up to 0.5, 32 changes of volume by 0.6 Å³ and up to 3.8, with transition metals' the worst, and 18 bindings with a vacancy by 0.07 eV and up to 0.2, and all three heats at saturation were 0.3 to 0.7 eV too high; no compound was checked."}, "notes": ["One atom of O took the place of one of N in a supercell of 68 atoms that repeats every 9.6 Å, and the atoms were relaxed in the fixed cell. Each of two unlike sites was calculated.", "An element's sites are numbered in the order in which the structure lists them."], "structure": {"cell": {"a": 3.213, "c": 4.532}, "sites": [["Sc", "1a", 0, 0, 0], ["Zr", "1d", 0.5, 0.5, 0.5], ["N", "1b", 0, 0, 0.5], ["N", "1c", 0.5, 0.5, 0]], "relaxed_in": "r²SCAN", "starting_structure": "a calculated one, made by putting other elements into a structure from the Materials Project or the Crystallography Open Database and relaxing it with the learned potential PET-OMat"}, "values": {"replaces": "N", "site": ["N", "1c", 0.5, 0.5, 0], "heat_of_solution_from_its_element_eV": -5.77, "chemical_potential_of_the_replaced_atom_for_that_heat_from_its_element_eV": -3.82, "heat_of_solution_at_saturation_eV": 0.24, "change_of_volume_Å3_per_solute_atom": -0.1}, "ground_state": {"method": "r²SCAN", "program": "dft", "energy_above_hull_meV_per_atom": 0, "magnetic_order": "none"}, "notes_on_the_results": {"notes": ["Its heat of solution on N2 is −5.77 eV, counted from O₂ molecules, so dissolving it gives off heat. That is for the growth of the host that favours the solute most, with a chemical potential, counted from the element at 0 K, of −3.82 eV for N, in equilibrium with solid Sc₂ZrN₃ from Alexandria and solid Zr₂N from the Materials Project. The heat would be −5.49 eV on N1. At saturation the heat on N2 is 0.24 eV, with chemical potentials, counted from the elements at 0 K, of −5.86 eV for O and −3.67 eV for N, in equilibrium with solid Zr₂N from the Materials Project and solid Sc₂O₃ from the Materials Project. The higher the heat at saturation, the less dissolves there. The other elements' sites weren't calculated, and may be cheaper.", "With the O on N2, relaxing moves the nearest atoms: 2 Zr by 0.08 Å outwards; 4 Sc by 0.05 Å outwards. The O stays on the site, and as nearest neighbours has 4 Sc at 2.32 Å and 2 Zr at 2.34 Å. By the cell's stress and the host's bulk modulus, each atom of O would hardly change the crystal's volume, by −0.1 Å³. This state has no moments, and no run started with one on the solute.", "On N1 the O would change the volume by −0.1 Å³, and has 2 Sc at 2.30 Å and 4 Zr at 2.34 Å.", "No site between the atoms was calculated. Each cell was relaxed again after the O had been pushed 0.3 Å off its place, so that no symmetry could hold it. That gained no more than 0.02 eV. A lower form may still have been missed. Zero-point motion and the entropy of vibrations are left out."]}, "run_times": {"this_property": ["Choice of a supercell: 4 s on 16 vCPUs (AMD EPYC).", "r²SCAN single point, 5 runs: from 61 s (4 atoms, 3,570 k-points) to 5.8 min (68 atoms, 3×3×3 k-mesh, spin-polarised) on 4 vCPUs, summing to 12 min.", "r²SCAN single point (68 atoms, 210 k-points): 3.7 min on 16 vCPUs (AMD EPYC).", "r²SCAN single point (68 atoms, 210 k-points): 8 s on one H100 GPU.", "r²SCAN relaxation in a fixed cell, 3 runs (68 atoms, 3×3×3 k-mesh): from 5 s (6 steps) to 6 s (5 steps) on one H100 GPU, summing to 16 s.", "r²SCAN relaxation in a fixed cell, 3 runs (68 atoms, 3×3×3 k-mesh): from 25 s (4 steps) to 74 s (5 steps) on 16 vCPUs (AMD EPYC), summing to 2.4 min.", "Together these used 2.4 vCPU-hours and 24 s of an H100.", "Its runs, timed or not, include those on the perfect crystal, but not any shared ones behind its elements' energies and its competing phases."]}}